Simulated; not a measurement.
{"formula": "BiMnSn2Te5", "space_group": "P2_1", "property": "band gap", "method": {"name": "HSE06, without phonons or spin–orbit coupling", "program": "dft", "known_error": "In our tests on 44 magnetic insulators of 3d metals, HSE06 missed the measured gap, mostly an edge of absorption, by 0.7 eV on average, and was usually too wide."}, "notes": ["Whether the gap is direct is judged in the zone of the magnetic cell, which is twice as large as the crystal's primitive cell and folds its bands.", "Spin–orbit coupling, which is left out, may narrow or close this gap.", "In our tests on 266 insulators with bismuth, it took 0.45 eV off the gap in the median, and up to 1.7.", "HSE06 can hold up moments and open a false gap in a compound that is really a metal, as many with one d electron or a mixed valence are.", "HSE06 with spin–orbit coupling isn't set up here for magnets.", "The remaining notes are on the crystal's structure and ground state.", "r²SCAN+rVV10 can choose the wrong magnetic order, or give one to a crystal that really has none."], "structure": {"cell": {"a": 4.328, "b": 13.731, "c": 9.829, "beta": 102.27}, "sites": [["Bi", "2a", 0.2009, 0, 0.4326], ["Mn", "2a", 0.4754, 0.4456, 0.9348], ["Sn", "2a", 0.0246, 0.32, 0.2609], ["Sn", "2a", 0.1054, 0.6807, 0.2232], ["Te", "2a", 0.062, 0.0544, 0.1393], ["Te", "2a", 0.2704, 0.6561, 0.5305], ["Te", "2a", 0.3425, 0.3459, 0.6913], ["Te", "2a", 0.3708, 0.0159, 0.7975], ["Te", "2a", 0.4453, 0.2728, 0.0574]], "relaxed_in": "r²SCAN+rVV10", "starting_structure": "a calculated one from the Alexandria database"}, "values": {"band_gap_eV": 0.11, "gap_type": "indirect", "least_direct_gap_eV": 0.42, "band_gap_with_spin_orbit_eV": null}, "ground_state": {"method": "r²SCAN+rVV10", "program": "dft", "energy_above_hull_meV_per_atom": 88, "band_gap_eV": 0.08, "band_gap_with_spin_orbit_eV": 0.0, "magnetic_order": "antiferromagnetic"}, "notes_on_the_results": {"notes": ["The remaining notes are on the crystal's structure and ground state.", "The crystal's relaxation began in space group Cmc2_1 with 18 atoms in the primitive cell, and didn't keep that symmetry."]}, "run_times": {"this_property": ["HSE06 single point with band energies, 4 runs (36 atoms, 4 k-points, spin-polarised): from 7.6 min to 11 min (both of those: bands at 9 k-points) on 32 vCPUs (Intel Xeon), summing to 36 min.", "PBEsol+U single point, 2 runs (36 atoms, 4 k-points, spin-polarised): 31 to 43 s each on 4 vCPUs (Intel Xeon).", "PBEsol+U search for the lowest filling of the orbitals (36 atoms, 4 k-points, spin-polarised, light settings): 3.7 min on 4 vCPUs (Intel Xeon).", "Together these used 20 vCPU-hours."]}}